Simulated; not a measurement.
{"formula": "ZnVO(PO4)", "space_group": "C2/c", "property": "Bader charges", "method": {"name": "r²SCAN+U (U = 1 eV on V), with Bader's analysis of the density", "program": "our DFT code", "known_error": "In our tests on over 100 crystals, our DFT code's and VASP's mean charges of an element differed by 0.01 e in the median, and by about 0.3 e at most, in perchlorates, where our DFT code's match a calculation with all the electrons."}, "notes": ["Sites are numbered by element in the order of the structure's list, and are given only where an element's atoms differ by 0.05 e or more.", "A Bader charge is not an oxidation state: in a salt it's usually smaller, and in an alloy it also counts how the atoms share the space.", "Our own script averages the atoms' charges, and gives any maximum of the density on a bond between two like atoms of a non-metal or metalloid to those atoms.", "The remaining notes are on the crystal's structure and ground state.", "In our tests on oxides, the gap in r²SCAN with a U missed measured ones by 0.5 eV on average, and was about as often too wide as too narrow.", "r²SCAN+U can choose the wrong magnetic order, or give one to a crystal that really has none."], "structure": {"cell": {"a": 7.268, "b": 8.1, "c": 7.074, "beta": 118.06}, "sites": [["Zn", "4e", 0, 0.3139, 0.25], ["V", "4a", 0, 0, 0], ["P", "4e", 0, 0.6428, 0.25], ["O", "4e", 0, 0.0865, 0.25], ["O", "8f", 0.0209, 0.2521, 0.5819], ["O", "8f", 0.1831, 0.4841, 0.8541]], "relaxed_in": "r²SCAN+U (U = 1 eV on V)", "starting_structure": "a calculated one from the Materials Project"}, "values": {"mean_charges_e": {"Zn": 1.37, "V": 2.03, "P": 3.87, "O": -1.45}, "charges_of_unlike_sites_e": {"O1": -1.21, "O2": -1.54, "O3": -1.49}, "mean_basin_volumes_Å3": {"Zn": 10.8, "V": 8.0, "P": 2.9, "O": 14.0}}, "ground_state": {"method": "r²SCAN+U", "program": "our DFT code", "energy_above_hull_meV_per_atom": 24, "magnetic_order": "antiferromagnetic"}, "run_times": {"this_property": ["Our DFT code, r²SCAN+U single point with Bader charges (32 atoms, 120 k-points, spin-polarised): 49 s on 16 vCPUs (AMD EPYC)."]}}